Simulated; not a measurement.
{"material": "amorphous SiO₂/largely crystalline HfO₂ with an oxide layer of 75% Pm and 25% Ce", "family": "dipole layers between amorphous silica and largely crystalline hafnia", "design": {"dopant": "Ce", "codopant": "Pm", "share": 75}, "added_cations_1e14_per_cm2": {"Ce": 1.81, "Pm": 5.44}, "method": "Learned potentials made this structure. NEP89 quenched the two films, and PET-MAD relaxed them, and then, with every mass set to 25 u, melted the middle of the stack at 5000 K, held it at 3200 K for 4.5 ps, cooled it to 1400 K in 9 ps and then to 100 K, and relaxed it. r²SCAN in our DFT code at 500 eV (PAW, Γ point, dipole correction) then relaxed it for up to 12 steps, towards 0.12 eV/Å. Atoms tagged 0 stayed where the potentials put them, and those tagged 2 moved as one body. The undoped stacks' and crystalline oxides' values were calculated beforehand in our DFT code, with the same PAW files. A threshold shift is the vacuum step of a blank, which is the same stack with a layer of HfO₂, less this stack's. The learned potential is poor for open 4f shells, so it melted La in place of Pm, and only the DFT relaxation tells the two apart. There Pm is trivalent, with its 4f electrons held in the core, so their levels are left out of the gap.", "check_against_measurements": "This method missed its check: for six elements, differences between mean shifts were 0.32 V off, where 0.25 was allowed and predicting no change gives 0.44. That supports a large change's direction, and not its size. The other quantities are unchecked. No measured shift was compared for Ce. No measured shift was compared for Pm.", "limits": "There is no silicon channel, gate metal or fixed charge, and the layer was put at the interface by hand. The potentials have no explicit long-range electrostatics. PET-MAD's energies favour large dipoles more than r²SCAN's do, so it probably exaggerates differences between layers. The slab's free faces can set its gap. The melt's height is fixed by an assumed volume for each oxide, which the added thickness mostly repeats.", "note": "This is one small glass. Its step scatters from glass to glass by 0.6 to 1.2 V, depending on the layer, so only the mean of many is a prediction. A state's shares are as our DFT code divides it among the atoms, and another division would give other shares.", "caution": "Some of these results are doubtful; see the notes after them.", "zero_of_the_shifts": "The blank only adds HfO₂ to HfO₂, which should shift nothing, yet its vacuum step lies 0.26 ± 0.05 V from that of the stack with no layer, for an unknown cause. So the zero of these shifts is unsure by about that much, and those from the blank were mostly more negative than the measured ones.", "threshold_shift_of_all_cells_V": {"mean": -0.546, "standard_error": 0.064, "cells": 127, "mean_from_the_stack_with_no_layer": -0.279}, "r2SCAN": {"vacuum_step_hafnia_less_silica_eV": -0.124, "slab_gap_eV": 1.744, "highest_filled_state_shares": {"Si": 0.0, "O": 0.95, "Hf": 0.05, "Ce": 0.0, "Pm": 0.0}, "lowest_empty_state_shares": {"Si": 0.0, "O": 0.04, "Hf": 0.0, "Ce": 0.96, "Pm": 0.0}, "threshold_shift_V": -1.404, "largest_force_left_eV_per_angstrom": 0.101, "dopants": {"Ce": {"effective_coordination_number": 5.15, "oxygen_bond_angstrom": 2.223, "share_of_its_oxygens_on_Si": 0.5, "share_of_its_oxygens_on_Hf": 0.4}, "Pm": {"effective_coordination_number": 5.22, "oxygen_bond_angstrom": 2.349, "share_of_its_oxygens_on_Si": 0.39, "share_of_its_oxygens_on_Hf": 0.75}}, "Si_O_Si_bridges": 41, "oxygens_on_one_Si": 14, "O_O_bonds": 0}, "structure_from_the_learned_potentials": {"cell_angstrom": [10.5, 10.5, 29.0], "elements": "Si O O O O O O O O O Si O Si O O Si Si Si O O O O Si O O O O O Si O O Si O O O Si Si O O O O O O O O Si O Si O O Si Si Si O Si Si Si Si O O Si O O Si O O O Si O O Si O O O Hf Hf Hf O O Hf Hf O O O O Hf O O O Hf O O Hf O O O Hf O O Hf Hf Hf O Hf O O O O Hf O Hf O O O Hf Hf O O O O Hf O Hf O Hf O O O O Hf O O O O O O O Hf O O O O Hf Hf Ce Ce Pm O Pm Pm O O O O O Pm O O O O Pm O Pm O O", "tags": "101111111000101100001001001001001111110001001000101111111000110011000111211211111111222211121212121221211221222221112122212122121222112111211222111111111111111111111", "positions_angstrom": [[8.115, 4.508, 12.984], [1.604, 3.578, 8.415], [8.768, 1.656, 9.624], [10.029, 1.485, 11.958], [10.498, 5.627, 16.267], [8.305, 9.623, 9.518], [7.421, 1.019, 11.853], [9.401, 4.984, 13.906], [5.278, 0.191, 10.564], [5.848, 6.997, 8.778], [1.526, 3.075, 6.882], [8.261, 9.441, 5.151], [8.672, 1.914, 11.249], [1.726, 1.472, 6.817], [9.331, 8.205, 11.692], [0.383, 8.636, 11.655], [8.939, 3.014, 5.797], [4.393, 4.19, 6.824], [9.164, 0.213, 7.274], [5.529, 4.785, 5.766], [3.631, 1.742, 9.21], [5.599, 0.946, 5.979], [9.341, 0.075, 5.656], [2.9, 5.41, 12.173], [7.541, 5.536, 7.335], [2.897, 3.779, 6.218], [3.52, 6.969, 10.044], [0.413, 10.182, 5.394], [8.28, 0.438, 8.594], [0.801, 9.57, 12.901], [4.138, 5.215, 8.057], [7.196, 8.347, 5.783], [1.436, 7.403, 11.641], [6.863, 8.85, 11.473], [1.169, 1.14, 9.434], [9.128, 0.572, 16.115], [1.47, 10.02, 9.211], [7.012, 3.899, 14.036], [1.435, 9.415, 7.634], [3.192, 10.084, 5.746], [8.231, 4.339, 5.094], [8.008, 10.107, 15.387], [5.116, 2.912, 7.52], [6.744, 0.899, 8.309], [8.195, 7.049, 9.667], [7.1, 5.345, 5.776], [7.702, 2.66, 6.821], [7.386, 6.855, 8.279], [2.917, 9.818, 9.921], [7.171, 6.848, 5.095], [2.977, 6.975, 11.581], [4.638, 6.024, 9.341], [2.18, 2.424, 9.473], [8.437, 3.471, 11.763], [4.177, 0.218, 9.426], [8.166, 8.412, 10.591], [6.274, 10.347, 11.797], [1.708, 10.411, 6.378], [7.702, 8.119, 7.312], [9.097, 1.572, 5.005], [3.706, 4.094, 11.525], [8.139, 6.725, 15.651], [4.488, 10.1, 7.975], [6.295, 1.896, 7.118], [0.445, 9.252, 10.142], [4.481, 3.488, 12.757], [5.653, 8.899, 5.801], [4.717, 10.113, 6.366], [10.487, 3.394, 6.308], [2.453, 3.166, 10.921], [9.524, 6.194, 15.064], [4.774, 4.806, 10.472], [4.703, 5.936, 23.995], [10.26, 8.818, 16.603], [7.125, 8.437, 16.051], [6.142, 9.439, 22.468], [0.835, 9.022, 14.995], [2.468, 7.868, 15.198], [6.357, 2.404, 20.365], [7.74, 0.674, 19.867], [2.712, 7.636, 19.849], [3.72, 2.367, 20.117], [8.811, 2.342, 19.85], [6.442, 0.684, 18.362], [2.261, 5.938, 23.944], [0.891, 2.438, 22.463], [9.953, 9.438, 23.994], [5.027, 0.689, 22.177], [1.117, 5.909, 20.29], [5.158, 2.342, 18.589], [9.164, 0.334, 17.765], [10.276, 7.688, 22.18], [5.075, 9.512, 18.519], [5.028, 7.687, 22.181], [5.914, 7.634, 14.673], [10.277, 4.189, 22.179], [10.475, 9.314, 18.584], [2.261, 2.438, 23.936], [3.678, 5.804, 19.826], [8.807, 4.186, 23.572], [6.144, 2.438, 22.473], [7.616, 4.105, 19.869], [9.953, 5.937, 23.994], [7.695, 7.822, 19.859], [3.85, 0.663, 18.239], [5.027, 4.186, 22.18], [2.303, 0.685, 21.981], [2.571, 0.043, 14.799], [0.892, 5.939, 22.468], [2.261, 9.441, 23.941], [3.555, 4.185, 23.569], [7.512, 2.44, 23.95], [7.555, 4.183, 21.988], [6.772, 5.998, 20.229], [2.554, 4.074, 19.822], [0.205, 5.993, 18.398], [7.555, 0.693, 21.988], [9.353, 7.436, 18.854], [7.554, 7.687, 21.987], [4.702, 9.437, 23.992], [3.555, 0.686, 23.566], [8.549, 2.083, 16.023], [6.141, 5.936, 22.47], [6.76, 8.066, 18.017], [3.556, 7.686, 23.57], [7.512, 9.441, 23.941], [3.741, 3.755, 18.045], [2.305, 4.189, 21.982], [1.395, 7.697, 18.336], [8.806, 7.687, 23.571], [9.955, 2.436, 23.992], [10.276, 0.687, 22.176], [8.927, 9.567, 19.994], [0.05, 0.56, 15.288], [4.702, 2.435, 23.995], [1.167, 2.439, 20.285], [1.153, 9.434, 20.326], [2.477, 0.67, 19.88], [7.512, 5.939, 23.943], [9.188, 4.721, 18.846], [10.482, 7.273, 14.303], [2.304, 7.687, 21.986], [0.892, 9.438, 22.467], [8.807, 0.687, 23.571], [5.476, 5.641, 13.607], [4.178, 9.033, 14.5], [2.744, 1.837, 16.422], [3.689, 9.46, 20.091], [6.504, 1.774, 14.851], [1.96, 5.45, 14.753], [4.07, 7.797, 18.24], [4.247, 5.424, 15.296], [1.236, 0.58, 18.239], [7.282, 5.801, 12.453], [1.803, 3.16, 14.753], [10.205, 2.613, 18.152], [5.34, 9.535, 16.327], [4.992, 2.177, 16.366], [6.353, 9.394, 20.284], [5.528, 10.443, 13.227], [4.946, 5.726, 17.763], [1.327, 4.275, 18.175], [1.274, 1.512, 13.221], [6.44, 3.948, 18.277], [4.001, 7.633, 12.63]]}, "structure_after_r2SCAN": {"cell_angstrom": [10.5, 10.5, 29.0], "elements": "Si O O O O O O O O O Si O Si O O Si Si Si O O O O Si O O O O O Si O O Si O O O Si Si O O O O O O O O Si O Si O O Si Si Si O Si Si Si Si O O Si O O Si O O O Si O O Si O O O Hf Hf Hf O O Hf Hf O O O O Hf O O O Hf O O Hf O O O Hf O O Hf Hf Hf O Hf O O O O Hf O Hf O O O Hf Hf O O O O Hf O Hf O Hf O O O O Hf O O O O O O O Hf O O O O Hf Hf Ce Ce Pm O Pm Pm O O O O O Pm O O O O Pm O Pm O O", "tags": "101111111000101100001001001001001111110001001000101111111000110011000111211211111111222211121212121221211221222221112122212122121222112111211222111111111111111111111", "positions_angstrom": [[8.212, 4.463, 12.679], [1.604, 3.578, 8.415], [8.851, 1.636, 9.536], [10.025, 1.503, 11.934], [10.671, 5.442, 15.838], [8.279, 9.617, 9.504], [7.454, 1.009, 11.751], [9.58, 4.867, 13.476], [5.26, 0.211, 10.533], [5.848, 6.997, 8.778], [1.526, 3.075, 6.882], [8.261, 9.441, 5.151], [8.72, 1.891, 11.14], [1.726, 1.472, 6.817], [9.307, 8.211, 11.676], [0.373, 8.563, 11.554], [8.939, 3.014, 5.797], [4.393, 4.19, 6.824], [9.164, 0.213, 7.274], [5.529, 4.785, 5.766], [3.606, 1.736, 9.168], [5.599, 0.946, 5.979], [9.341, 0.075, 5.656], [2.887, 5.381, 12.138], [7.541, 5.536, 7.335], [2.897, 3.779, 6.218], [3.476, 6.944, 9.957], [0.413, 10.182, 5.394], [8.28, 0.438, 8.594], [0.889, 9.512, 12.742], [4.138, 5.215, 8.057], [7.196, 8.347, 5.783], [1.389, 7.315, 11.45], [6.833, 8.833, 11.415], [1.152, 1.133, 9.429], [9.188, 0.446, 15.808], [1.447, 10.016, 9.2], [7.162, 3.835, 13.768], [1.435, 9.415, 7.634], [3.192, 10.084, 5.746], [8.231, 4.339, 5.094], [8.062, 10.068, 15.002], [5.116, 2.912, 7.52], [6.744, 0.899, 8.309], [8.222, 7.037, 9.642], [7.1, 5.345, 5.776], [7.702, 2.66, 6.821], [7.386, 6.855, 8.279], [2.891, 9.821, 9.924], [7.171, 6.848, 5.095], [2.937, 6.937, 11.491], [4.639, 6.028, 9.325], [2.162, 2.414, 9.469], [8.426, 3.467, 11.42], [4.147, 0.218, 9.414], [8.152, 8.396, 10.566], [6.296, 10.349, 11.718], [1.708, 10.411, 6.378], [7.702, 8.119, 7.312], [9.097, 1.572, 5.005], [3.719, 4.073, 11.503], [8.294, 6.527, 15.177], [4.488, 10.1, 7.975], [6.295, 1.896, 7.118], [0.391, 9.222, 10.063], [4.56, 3.474, 12.685], [5.653, 8.899, 5.801], [4.717, 10.113, 6.366], [10.487, 3.394, 6.308], [2.469, 3.138, 10.913], [9.718, 6.045, 14.642], [4.783, 4.83, 10.467], [4.851, 5.625, 23.511], [10.109, 8.595, 16.178], [7.372, 8.273, 15.654], [6.29, 9.128, 21.984], [0.948, 8.889, 14.761], [2.569, 7.766, 15.026], [6.503, 2.109, 19.886], [7.906, 0.381, 19.396], [2.831, 7.377, 19.353], [3.855, 2.083, 19.642], [8.962, 2.052, 19.488], [6.583, 0.398, 17.925], [2.409, 5.627, 23.46], [1.039, 2.127, 21.979], [10.102, 9.127, 23.511], [5.175, 0.378, 21.693], [1.273, 5.585, 19.794], [5.324, 2.063, 18.127], [9.255, 0.135, 17.445], [10.424, 7.377, 21.696], [5.219, 9.237, 18.109], [5.176, 7.376, 21.698], [6.107, 7.58, 14.279], [10.425, 3.878, 21.695], [10.561, 9.013, 18.171], [2.409, 2.128, 23.452], [3.821, 5.542, 19.395], [8.955, 3.876, 23.088], [6.292, 2.127, 21.989], [7.776, 3.788, 19.398], [10.102, 5.626, 23.511], [7.83, 7.509, 19.4], [3.986, 0.385, 17.782], [5.175, 3.876, 21.697], [2.451, 0.375, 21.497], [2.649, -0.04, 14.588], [1.04, 5.628, 21.985], [2.409, 9.131, 23.458], [3.703, 3.875, 23.085], [7.66, 2.13, 23.467], [7.703, 3.872, 21.504], [6.876, 5.683, 19.709], [2.71, 3.802, 19.346], [0.338, 5.666, 17.949], [7.703, 0.382, 21.504], [9.5, 7.105, 18.441], [7.702, 7.377, 21.503], [4.85, 9.126, 23.508], [3.703, 0.375, 23.083], [8.671, 1.974, 15.777], [6.289, 5.626, 21.987], [6.914, 7.735, 17.564], [3.704, 7.375, 23.086], [7.66, 9.13, 23.458], [3.935, 3.538, 17.619], [2.453, 3.878, 21.498], [1.488, 7.425, 17.837], [8.954, 7.376, 23.087], [10.103, 2.126, 23.508], [10.424, 0.376, 21.693], [9.064, 9.24, 19.571], [0.136, 0.431, 15.033], [4.85, 2.124, 23.511], [1.306, 2.155, 19.801], [1.299, 9.125, 19.837], [2.622, 0.384, 19.396], [7.66, 5.628, 23.46], [9.358, 4.381, 18.381], [10.712, 7.129, 13.946], [2.452, 7.376, 21.502], [1.04, 9.127, 21.983], [8.956, 0.376, 23.087], [5.646, 5.586, 13.45], [4.276, 8.958, 14.355], [2.908, 1.784, 16.122], [3.823, 9.183, 19.654], [6.709, 1.703, 14.521], [2.17, 5.331, 14.594], [4.201, 7.532, 17.79], [4.422, 5.402, 15.165], [1.362, 0.317, 17.762], [7.372, 5.77, 12.202], [1.96, 3.075, 14.491], [10.388, 2.29, 17.861], [5.567, 9.318, 16.013], [5.119, 1.921, 15.94], [6.507, 9.091, 19.817], [5.595, 10.479, 13.156], [5.189, 5.485, 17.536], [1.489, 3.931, 17.651], [1.272, 1.39, 13.171], [6.621, 3.648, 17.799], [3.978, 7.63, 12.48]]}, "notes_on_the_results": {"known_limit": "Where our DFT code holds a lanthanide's 4f shell in the core, it uses pslibrary's PAW files with an added f projector. That projector was set by agreement with VASP, so a repeat in VASP isn't wholly independent. "}, "run_times": ["melt and quench of 2 cells with the learned potential PET-MAD, 64 runs (165 atoms): 2,588 to 6,067 s each on 4 vCPUs (AMD EPYC, Intel Xeon).", "r²SCAN relaxation in our DFT code, 128 runs (165 atoms): 529 to 2,604 s each on 16 vCPUs (AMD EPYC, Intel Xeon).", "HSE06 single point in our DFT code, 4 runs (165 atoms): 817 to 1,322 s each on 16 vCPUs (AMD EPYC, Intel Xeon)."]}